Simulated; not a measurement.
{"property": "capture of carriers at a defect's level", "host": "α-quartz SiO₂", "formula": "SiO2", "space_group": "P3_221", "defect": "Zr on a site of Si next to Zr on a site of Si", "symbol": "Zr_Si–Zr_Si", "level": "(0/-1)", "method": "Every value is calculated by DFT, and not measured, in our plane-wave PAW DFT code. Each is under its method's name: the screened hybrid HSE06; DD-r²SCAN, which is r²SCAN with a share of 1/ε∞ = 0.417 of unscreened exact exchange; the middle-range hybrid HISS; or plain r²SCAN, whose gap is too narrow. The cell has 144 sites, on r²SCAN's lattice, with one mean-value k-point and smooth cutoffs centred on 510 eV (HSE06 and HISS) and 540 eV (DD-r²SCAN and r²SCAN). Each charge's start came from a search of many sites, shapes and spins in r²SCAN and HSE06, on an earlier build. HSE06 relaxed those starts. To find two states that a downhill path joins, one charge's structure is then given the other charge and relaxed. Each method relaxed both states at those spins, and followed each along the line through the minima, with closed shells kept unpolarised. Lower electronic states were searched for at both minima's structures, and not at the other points. The points take a looser SCF tolerance than the default, which moved a test's energy by under 0.2 meV. Where the carrier leaves its orbital on the defect, the difference of the two curves is extended as a straight line. Levels have Kumagai and Oba's correction (Phys. Rev. B 89, 195205), and count from that method's own band edges. The ions beyond the cell are added, as a second vibration that a point charge displaces, to the relaxation energies, Huang–Rhys factors, light, barriers and cross-sections. Cross-sections follow Alkauskas, Yan and Van de Walle (Phys. Rev. B 90, 075202), on each method's anharmonic curves. All take HSE06's electron–phonon coupling with the bands within 26 meV of the edge, uncorrected for the cell's charge, and a point charge's Sommerfeld factor at HSE06's harmonic mean mass. That analysis is by our own code. There is no spin–orbit coupling, dispersion term, vibrational entropy or narrowing of the gap by vibrations.", "lab_check": {"result": "This kind missed most of the marks that were set before it was compared with measurements. Only its levels passed. The figures are HSE06's, mostly for Si, Ge and GaN, and no gate oxide or silicon nitride was checked.", "levels": "Passed in HSE06 and DD-r²SCAN, and missed in the other two. 55 of 57 were found, and missed by 0.13 eV on average (10% of the gap), and by up to 0.67. DD-r²SCAN's missed by 0.13, HISS's by 0.18 and r²SCAN's by 0.28. Differences within a host missed by 0.14 eV, which is 90% of their mean size, though those over 0.2 eV had the right sign in 93% of pairs. The only three in oxides (Ga₂O₃ and ZnO) were all about 0.4 eV too shallow (34 to 71% of their depth). HSE06's gaps of GaN and AlN are 8% too narrow, and the other hybrids' 5 to 16% too wide. Oxides' gaps may be further off.", "relaxation_energies": "Missed. 20 were too large by 0.17 eV on average (53% of the measured mean), as an offset and not a factor, and the other hybrids' were larger still. In GaN about 0.07 eV of that comes from how the measured ones are defined. Changes within a host were good to 28%, and those over 0.1 eV had the right sign in 96% of pairs. Ten phonon energies were 37% too low, largely as they leave out the ions beyond the cell.", "light": "Missed. All 16 energies were too low, by 0.45 eV on average (17%; DD-r²SCAN's missed by 12% and HISS's by 11%) and by up to 1.3 in ZnO, though changes over 0.2 eV within a host all had the right sign. Ten widths in GaN were within 11% on average, but their order was unreliable.", "cross_sections": "Missed badly. 30 of 44 got a value. The 16 that release under three times their relaxation energy were off by a median factor of 10, and by up to 10⁵. The other 14 were off by a median factor of about 6,000, and by up to 10¹⁰ or more, nearly all too low, as were all 7 at attractive centres.", "barriers": "Missed. The cross-sections' own had a value for only 11, which missed by 0.02 eV on average, or as much as their size. Of the 16 classical barriers on the curves, 8 were under 0.1 eV, and the rest were 0.12 to 2.3 eV. So a high barrier or a small cross-section here doesn't show that the real capture is slow."}, "known_error": "A random sample, of 69 levels of 25 defects, was repeated in HSE06 in a cell about twice as large, at one k-point. In gaps over 2 eV the levels moved by 0.3% of the gap on average, the relaxation energies by 1.5% of their mean and the barriers by 5% of theirs. In narrower gaps those were 1.3%, 7% and 27%, the last mostly in a few cases. Cross-sections typically moved under twofold, but at worst by over 10⁵ (in Ge). By the later, fuller set of those repeats, about one in nine distances between the minima, and one in seven Huang–Rhys factors, moved by 10% or more. Searching 26 crossings in all coordinates changed their barriers by about 20% of their mean, and lowered 5 by over 0.1 eV. In a small cell, VASP's HSE06 repeated 172 sums of the two relaxation energies to 0.3% of their mean in the wider gaps, and to 0.5% in the narrower. In one more it ended in another electronic state, and was 55% higher. A barrier that rests on an extended curve is rough. Searching 61 defects again, with three times the random moves, found a lower state at 7 of their 183 stable charges (4%).", "definitions": "Q is the mass-weighted distance along the straight line from the higher charge's minimum (x = 0) to the lower's (x = 1). A charge's relaxation energy is its energy at the other's structure above its own minimum. Its phonon energy is from the cell's curvature along Q about that minimum, and its Huang–Rhys factor counts the phonons in its relaxation. A barrier on the curves is the least classical energy at which the two states meet, with the carrier at its band's edge. Tunnelling or a crossing off the line can make a real activation energy far lower, and a repulsive centre's field adds to it. Marcus's is (released − λ)²/4λ, for the mean relaxation energy λ, where the two are within twofold. A capture is inverted if it releases more than the final charge's relaxation energy. Light's energies are vertical ones, between the level and that band's edge. They're given where they lie in the gap and both charges keep the carrier on the defect, and don't show that it glows. A width is at half height, for a Gaussian. It takes one vibration along the line for all those in the cell, and so is narrower than they would give wherever soft and stiff ones both take part. A cross-section is for direct capture by many phonons alone, into one final structure, and is the coefficient over √(3kT/m), with the density-of-states mass. It leaves out capture through excited or hydrogen-like states, other vibrations, Auger capture and light, so a real one can be far larger. The carrier is taken to be in its band, though many oxides trap holes by themselves. A host's atom between the sites, with an empty site beside it, has sometimes just swung aside by about 1 Å, with its bonds whole. A small v is a vacancy.", "notes_with_values_in_HSE06_unless_they_name_another_method": ["Some of these results are doubtful; see the notes after them."], "band_gap_eV": {"HSE06": 7.82, "DD-r²SCAN": 10.58, "HISS": 8.97, "r²SCAN": 6.61}, "level_above_valence_band_eV": {"HSE06": 7.53, "DD-r²SCAN": 9.13, "HISS": 8.16, "r²SCAN": 6.58}, "distance_between_the_minima_u½Å": {"HSE06": 6.68, "DD-r²SCAN": 7.72, "HISS": 7.68, "r²SCAN": 6.3}, "longest_move_of_an_atom_Å": {"HSE06": 0.63, "DD-r²SCAN": 0.65, "HISS": 0.66, "r²SCAN": 0.63}, "part_of_each_relaxation_energy_from_ions_beyond_the_cell_eV": 0.33, "states": [{"charge": 0, "net_spin_μB": 0, "structure_in_HSE06": "One Zr lies 0.49 Å from a 4-fold site of Si, with 4 O at 1.91 to 1.94 Å. One Zr lies on a 4-fold site of Si, with 4 O at 1.91 to 1.94 Å. Those two atoms are 3.48 Å apart.", "relaxation_energy_eV": {"HSE06": 1.4, "DD-r²SCAN": 1.53, "HISS": 1.5, "r²SCAN": 1.3}, "phonon_energy_meV": {"HSE06": 15, "DD-r²SCAN": 14, "HISS": 14, "r²SCAN": 16}, "Huang_Rhys_factor": {"HSE06": 73.0, "DD-r²SCAN": 85.0, "HISS": 84.0, "r²SCAN": 65.0}}, {"charge": -1, "net_spin_μB": 1, "structure_in_HSE06": "One Zr lies 0.71 Å from a 4-fold site of Si, with 5 O at 1.97 to 2.78 Å. One Zr lies 0.35 Å from a 4-fold site of Si, with 5 O at 1.87 to 2.69 Å. Those two atoms are 3.41 Å apart.", "relaxation_is_a_rough_one_from_an_extended_curve_in": "HSE06", "relaxation_energy_eV": {"HSE06": 1.08, "DD-r²SCAN": 1.44, "HISS": 1.33, "r²SCAN": 0.84}, "phonon_energy_meV": {"HSE06": 18, "DD-r²SCAN": 18, "HISS": 18, "r²SCAN": 17}, "Huang_Rhys_factor": {"HSE06": 45.0, "DD-r²SCAN": 66.0, "HISS": 60.0, "r²SCAN": 32.0}}], "electron_capture": {"reaction": "Zr_Si–Zr_Si(0) + e⁻ → Zr_Si–Zr_Si(-1)", "centre": "neutral", "energy_released_eV": {"HSE06": 0.29, "DD-r²SCAN": 1.45, "HISS": 0.81, "r²SCAN": 0.03}, "barrier_on_the_curves_eV": {"DD-r²SCAN": 0.0, "HISS": 0.09}, "Marcus's_barrier_eV": {"HSE06": 0.18, "DD-r²SCAN": 0.0, "HISS": 0.06, "r²SCAN": 0.25}, "absorbed_light_that_frees_the_carrier_eV": {"HSE06": 1.7, "DD-r²SCAN": 2.98, "HISS": 2.31, "r²SCAN": 1.33}, "direct_multiphonon_cross_section_at_300_K_cm²": {"HSE06": 7.6e-18, "DD-r²SCAN": 4.6e-14, "HISS": 2.3e-15, "r²SCAN": 2.6e-19}, "its_range_among_the_hybrids_in_decades": 3.8, "in_HSE06": {"coupling_eV_per_u½Å": 0.021, "coupling_taken_at": "Zr_Si–Zr_Si(-1)", "Sommerfeld_factor_at_300_K": 1.0, "coefficient_at_300_K_cm³_per_s": 1.3e-10, "cross_section_cm²": {"150 K": 5.2e-20, "450 K": 5.1e-17}, "its_activation_energy_near_300_K_eV": 0.14}}, "hole_capture": {"reaction": "Zr_Si–Zr_Si(-1) + h⁺ → Zr_Si–Zr_Si(0)", "centre": "attractive", "energy_released_eV": {"HSE06": 7.53, "DD-r²SCAN": 9.13, "HISS": 8.16, "r²SCAN": 6.58}, "barrier_rests_on_an_extended_curve_in": "HSE06, DD-r²SCAN, HISS and r²SCAN", "barrier_on_the_curves_eV": {"HSE06": "over 2.5", "DD-r²SCAN": "over 2.5", "HISS": "over 2.5", "r²SCAN": "over 2.5"}, "Marcus's_barrier_eV": {"HSE06": "over 2.5", "DD-r²SCAN": "over 2.5", "HISS": "over 2.5", "r²SCAN": "over 2.5"}, "emitted_light_eV": {"HSE06": 6.13, "DD-r²SCAN": 7.6, "HISS": 6.67, "r²SCAN": 5.28}, "its_width_at_0_K_eV": {"HSE06": 0.55, "DD-r²SCAN": 0.54, "HISS": 0.54, "r²SCAN": 0.54}, "absorbed_light_that_frees_the_carrier_eV": {"DD-r²SCAN": 10.57}, "doubts_on_the_cross_section": "In HSE06 the capture releases over three times its relaxation energy, where one vibration gives far too little, and other routes usually take over. An attractive centre often captures much faster through its hydrogen-like states.", "direct_multiphonon_cross_section_at_300_K_cm²": {"HSE06": "under 1e-24", "DD-r²SCAN": "under 1e-24", "HISS": "under 1e-24", "r²SCAN": "under 1e-24"}, "in_HSE06": {"coupling_eV_per_u½Å": 0.045, "coupling_taken_at": "Zr_Si–Zr_Si(-1)", "Sommerfeld_factor_at_300_K": 63.0}}, "agreement_between_methods": {"the_level_lies": {"in the gap's upper half": "HSE06, DD-r²SCAN, HISS and r²SCAN"}, "the_lower_barrier_on_the_curves_is": {"the electron's": "HSE06, DD-r²SCAN, HISS and r²SCAN"}, "the_electron's_capture_is": {"not inverted": "HSE06, HISS and r²SCAN", "inverted": "DD-r²SCAN"}, "the_hole's_capture_is": {"inverted": "HSE06, DD-r²SCAN, HISS and r²SCAN"}, "range_of_λ_among_the_hybrids_as_percent_of_its_mean": 18}, "atoms_in_HSE06": {"orbital_that_takes_the_carrier": "By Löwdin's projections at x = 0.5 and one k-point, which can make like atoms differ, it has 73% on Zr1 (mostly d) and 11% on Zr2 (mostly d), and 1% on the half of the atoms that is furthest from the defect.", "bonds_and_near_distances_that_change_most_Å_from_0_to_-1": ["O7–Zr2 3.602 → 2.686", "O8–Zr1 3.016 → 2.783", "O7–Zr1 1.940 → 2.107", "O1–Zr1 1.910 → 2.030", "O4–Zr1 1.935 → 1.997", "O3–Zr2 1.930 → 1.989"], "columns": "atom | place at x = 0, in Å from the defect's middle | move to x = 1, in Å | moments at x = 0 and 1, in μB | Bader charges likewise", "nearest_atoms": ["Zr1 | -0.40 -1.34 -1.04 | -0.06 -0.19 -0.08 | 0.00 0.74 | 2.68 2.18", "Zr2 | 0.40 1.34 1.04 | 0.06 -0.21 -0.24 | 0.00 0.04 | 2.69 2.67", "O1 | -0.68 -0.09 0.38 | -0.03 -0.19 0.08 | 0.00 0.03 | -1.26 -1.26", "O2 | -1.03 -2.90 -0.12 | 0.11 -0.19 0.10 | 0.00 0.01 | -1.51 -1.55", "O3 | -0.79 2.67 1.77 | 0.13 -0.18 -0.04 | 0.00 0.00 | -1.50 -1.53", "O4 | -1.48 -0.52 -2.43 | 0.01 0.01 -0.09 | 0.00 0.01 | -1.50 -1.54", "O5 | 1.60 0.70 2.42 | 0.09 0.01 -0.15 | 0.00 0.00 | -1.50 -1.52", "O6 | 1.53 2.03 -0.37 | -0.07 0.10 -0.20 | 0.00 0.00 | -1.51 -1.54", "O7 | 1.50 -1.10 -1.37 | -0.09 0.55 0.30 | 0.00 0.05 | -1.51 -1.59", "O8 | -0.99 -3.45 -3.11 | -0.03 0.01 0.04 | 0.00 0.01 | -1.68 -1.68", "O9 | 2.25 -1.65 -3.78 | -0.19 -0.11 0.38 | 0.00 0.02 | -1.68 -1.69", "O10 | 3.99 -2.34 -5.58 | -0.10 0.17 0.26 | 0.00 0.00 | -1.67 -1.68"]}, "curves_in_HSE06": {"columns": "x | Q in u½Å | the cell's energy in eV above its own minimum, of Zr_Si–Zr_Si(0) | of Zr_Si–Zr_Si(-1). Brackets mark a point that the curve leaves out, as one charge's electrons are changing their state there or before it, and a dash one that wasn't obtained.", "points": ["-1.15 | -7.70 | 2.619 | (3.086)", "-0.89 | -5.96 | 1.432 | (2.057)", "-0.63 | -4.23 | 0.646 | (1.368)", "-0.35 | -2.36 | 0.177 | (0.942)", "0.00 | 0.00 | 0.000 | (0.701)", "0.17 | 1.11 | 0.032 | 0.605", "0.33 | 2.23 | 0.122 | 0.470", "0.50 | 3.34 | 0.268 | 0.306", "0.67 | 4.45 | 0.472 | 0.153", "0.83 | 5.57 | 0.737 | 0.042", "1.00 | 6.68 | 1.071 | 0.000", "1.31 | 8.75 | 1.927 | 0.193", "1.53 | 10.23 | 2.822 | 0.657", "1.73 | 11.56 | 4.002 | 1.473", "1.91 | 12.73 | (5.533) | 2.689"]}, "host_crystal": {"primitive_cell_Å": ["4.9192 0.0000 0.0000", "-2.4596 4.2602 0.0000", "0.0000 0.0000 5.4160"], "supercell_matrix": [[-2, 1, 0], [-2, -3, 0], [2, 1, 2]], "nearest_image_Å": 13, "means_over_directions_in_r²SCAN": {"optical_permittivity": 2.4, "static_permittivity": 4.5, "mean_longitudinal_optical_phonon_meV": 124}, "masses_of_one_band_and_valley_in_HSE06": {"electron": {"density_of_states": 0.49, "harmonic_mean": 0.49}, "hole": {"density_of_states": 4.2, "harmonic_mean": 3.0}}}, "notes_on_the_results": {"notes_with_values_in_HSE06_unless_they_name_another_method": ["This Zr_Si–Zr_Si(-1) lies 0.56 eV above the lowest that was found at that charge, and so is metastable. The level between the two charges' lowest states is at 6.97 eV from the valence band's edge.", "The search for starts, in HSE06 or r²SCAN, met a state a little under its own lowest Zr_Si–Zr_Si(-1), at this charge or another, in which the host had rearranged further or another defect had formed. That state wasn't taken as a start.", "In the search for starts this pair at 0 lay above its separated parts at every Fermi level, so there it isn't bound, and would last only while they can't move.", "In HSE06, DD-r²SCAN, HISS and r²SCAN an atom moves by over 0.6 Å, so one straight vibration describes the change only roughly.", "In r²SCAN the relaxation energy of Zr_Si–Zr_Si(-1) is from a calculated point that the curves leave out, where the carrier has partly spread. The extended curve passes above it, at 0.98 eV, since the spreading lowers that point and the extension can overshoot.", "A level that involves a strongly relaxed state can depend on the cell. "]}, "run_times": ["HSE06 relaxation and search for lower electronic states in our DFT code, 4 runs (144 atoms): 20 to 39 s each on one H100.", "HSE06 in our DFT code: both charges' relaxations, the points of both curves, and the searches for lower electronic states (144 atoms): 181 s on one H100.", "HSE06 relaxation of the perfect supercell, and band edges in the primitive cell, in our DFT code (144 atoms): 15 s on one H200.", "HSE06 electron–phonon couplings with the band edges in our DFT code (144 atoms): 106 s on one H100.", "DD-r²SCAN in our DFT code: both charges' relaxations, the points of both curves, and the searches for lower electronic states (144 atoms): 237 s on one H100.", "DD-r²SCAN relaxation of the perfect supercell, and band edges in the primitive cell, in our DFT code (144 atoms): 14 s on one H200.", "HISS in our DFT code: both charges' relaxations, the points of both curves, and the searches for lower electronic states (144 atoms): 211 s on one H100.", "HISS relaxation of the perfect supercell, and band edges in the primitive cell, in our DFT code (144 atoms): 24 s on one H200.", "r²SCAN in our DFT code: both charges' relaxations, the points of both curves, and the searches for lower electronic states (144 atoms): 748 s on 32 vCPUs (AMD EPYC 9755).", "r²SCAN relaxation of the perfect supercell, and band edges in the primitive cell, in our DFT code (144 atoms): 10 s on 32 vCPUs (AMD EPYC)."]}